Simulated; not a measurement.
{"formula": "Ca4Sb2N", "space_group": "I4/mmm", "property": "magnetic ground state among collinear orders", "method": {"name": "r²SCAN+rVV10", "program": "dft", "known_error": "On metals with no moment on V to Ni or in an f shell in our tests, it told rightly whether a magnet has a net moment or is an antiferromagnet in 4 of 7, gave moments to 7 of 18 that have no magnetic order, and made weak magnets' moments several times too large. Its competing phases and elements may have used any of our builds. Put on one zero, their energies agreed within 0.13 meV per atom in nine of ten, but about one magnetic run in fifty ended in another state."}, "notes": ["The values leave out spin–orbit coupling."], "values": {"magnetic_order": "none", "kind_of_order_is_decided_in_this_method": true, "net_moment_μB_per_formula_unit": 0.0}, "structure": {"cell": {"a": 4.756, "c": 15.949}, "sites": [["Ca", "4c", 0, 0.5, 0], ["Ca", "4e", 0, 0, 0.1583], ["Sb", "4e", 0, 0, 0.3591], ["N", "2a", 0, 0, 0]], "relaxed_in": "r²SCAN+rVV10", "starting_structure": "a calculated one from the Alexandria database"}, "ground_state": {"method": "r²SCAN+rVV10", "program": "dft", "energy_above_hull_meV_per_atom": 58}, "notes_on_the_results": {"notes": ["No lower state came from starting with parallel or opposed spins."]}}